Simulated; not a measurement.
{"formula": "Li2AgYBr6", "space_group": "C2", "property": "relaxed structure and formation energy", "method": {"name": "r²SCAN+rVV10", "program": "dft"}, "notes": ["A learned potential took the relaxation's first steps, and DFT finished it. No distortion of lower symmetry was looked for, except any that an order of spins or orbitals brings, so the crystal may be unstable against one.", "The hull is built from a list of measured and predicted phases of these elements, in the same method. Most of those were relaxed by a learned potential and then loosely by DFT, which in a few left the potential's cell as it was.", "In our tests the cohesive energies of 22 transition metals missed by 0.4 eV per atom on average, and a compound carries its elements' errors in proportion.", "A label such as Li1 counts that element's sites, in the structure's order.", "The formation energy is relative to bcc Li, fcc Ag, hcp Y (ferromagnetic in r²SCAN+rVV10, unlike the real metal; the moments lower that metal by about 40 meV per Y atom) and solid Br₂.", "Our list of phases has no other structure of this formula, so none was compared.", "r²SCAN+rVV10 puts Cu's and Ag's filled d levels too high, so such a compound's gap is typically 1 to 2 eV too narrow, and can close."], "values": {"formation_energy_eV_per_atom": -1.622, "energy_above_hull_meV_per_atom": 12, "cohesive_energy_eV_per_atom": 3.59, "band_gap_eV": 3.95, "gap_is_direct": false, "least_direct_gap_eV": 3.99, "density_g_per_cm3": 4.32, "volume_Å3_per_atom": 26.54, "magnetic_order": "none", "dimensions_of_bonding": 3, "is_polar": true, "nearest_neighbours_Å": {"Li–Br": 2.72, "Y–Br": 2.79, "Ag–Br": 2.82}, "neighbours": {"Li1 and Li2": "6 Br at 2.72 to 2.78 Å [LiBr₆ octahedron, angles 86 to 92°]", "Ag": "6 Br (2 at 2.82, 2 at 2.84 and 2 at 2.90 Å) [AgBr₆ octahedron, angles 86 to 96°]", "Y": "6 Br (2 at 2.79 and 4 at 2.80 Å) [YBr₆ octahedron]", "Br1, Br2 and Br3": "2 Li at 2.72 to 2.78 Å, 1 Y at 2.79 to 2.80 Å and 1 Ag at 2.82 to 2.90 Å"}, "shortest_distances_of_other_pairs_Å": {"Li–Y": 3.92, "Li–Li": 3.93, "Ag–Y": 3.93, "Li–Ag": 3.99}, "lowest_mixture_of_other_formulas": [{"formula": "LiBr", "space_group": "Fm-3m", "share_of_atoms": 0.4, "formation_energy_eV_per_atom": -1.736, "structure_is_from": "the Materials Project"}, {"formula": "YBr3", "space_group": "C2/m", "share_of_atoms": 0.4, "formation_energy_eV_per_atom": -2.13, "structure_is_from": "the Materials Project"}, {"formula": "AgBr", "space_group": "Fm-3m", "share_of_atoms": 0.2, "formation_energy_eV_per_atom": -0.436, "structure_is_from": "the Materials Project"}], "energy_above_that_mixture_meV_per_atom": 12}, "structure": {"cell": {"a": 6.862, "b": 11.894, "c": 6.881, "beta": 109.09}, "sites": [["Li", "2a", 0, 0, 0], ["Li", "2a", 0, 0.3394, 0], ["Ag", "2b", 0, 0.5093, 0.5], ["Y", "2a", 0, 0.6688, 0], ["Br", "4c", 0.2468, 0.4992, 0.2407], ["Br", "4c", 0.237, 0.1681, 0.2364], ["Br", "4c", 0.2474, 0.8376, 0.2369]], "relaxed_in": "r²SCAN+rVV10", "before_relaxation": {"source": "a calculated one, made by putting other elements into a structure from the Materials Project or the Crystallography Open Database and relaxing it with the learned potential PET-OMat", "space_group": "C2", "cell": {"a": 7.044, "b": 12.112, "c": 7.183, "beta": 108.63}, "sites": [["Li", "2a", 0, 0, 0], ["Li", "2a", 0, 0.3477, 0], ["Ag", "2b", 0, 0.5237, 0.5], ["Y", "2a", 0, 0.6734, 0], ["Br", "4c", 0.229, 0.5042, 0.2403], ["Br", "4c", 0.2346, 0.1664, 0.2214], ["Br", "4c", 0.2423, 0.8416, 0.2199]]}}, "notes_on_the_results": {"notes": ["Through its 6 Br, each Li shares edges with 3 Li, 2 Ag and 3 Y, and corners with 2 Ag. Through its 6 Br, Ag shares edges with 4 Li and 2 Y, and corners with 4 Li and 2 Y. Through its 6 Br, Y shares edges with 6 Li and 2 Ag, and corners with 2 Ag.", "No moments survive from a start with parallel spins.", "The band gap is indirect, from the zone-boundary point k = (0, 1, 0) to the zone-boundary point k = (0.5, 0.5, −0.5). The least direct gap lies at the zone-boundary point k = (0, 1, 0). Here k is in the reciprocal axes of the conventional cell."], "on_the_method": {"known_error": "On compounds with a large volume per atom in our tests, it missed measured formation enthalpies by 0.06 eV per atom and volumes by 1.7% on average. Its competing phases and elements may have used any of our builds. Put on one zero, their energies agreed within 0.13 meV per atom in nine of ten, but about one magnetic run in fifty ended in another state."}}, "run_times": {"relaxation_and_ground_state": ["r²SCAN+rVV10 single point (10 atoms, 32 k-points, spin-polarised): 23 s on 4 vCPUs (Intel Xeon).", "r²SCAN+rVV10 single point (10 atoms, 160 k-points): 4 s on 16 vCPUs (AMD EPYC).", "r²SCAN+rVV10 relaxation (10 atoms, 32 k-points, 6 steps): 14 s on 16 vCPUs (Intel Xeon).", "r²SCAN+rVV10 single point with band energies (10 atoms, 36 k-points, bands at 68 k-points): 5 s on 16 vCPUs (AMD EPYC).", "r²SCAN+rVV10 single point with band energies (10 atoms, 36 k-points, bands at 44 k-points): 30 s on 4 vCPUs (Intel Xeon).", "Together these used 9.7 vCPU-minutes."]}}